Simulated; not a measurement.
{"reaction": "CrO2(NMe2)2 → CrO2H(NMe2) + MeN=CH2", "what": "β-Hydride elimination from NMe2 in bis(dimethylamido)dioxochromium, in the gas", "ligands": {"NMe2": "dimethylamido"}, "about": "Each species is calculated as one uncharged molecule in vacuum, in its lowest form found, whatever its form in a real solid, liquid or vapour. Molecules are chosen to fill series, and some have never been made.", "series": ["β-Hydride elimination from NMe2 in MO2(NMe2)2, in the gas", "β-Hydride elimination from X in CrO2X2, in the gas"], "method": {"program": "The DFT code, in Gaussian basis sets, with all electrons and scalar relativity (X2C).", "structures": "Shapes, conformers and spins were searched with the learned potential OrbMol-v2. The lowest few of each spin were then relaxed in PBE0-D3(BJ), which also gave the harmonic vibrations. That used x2c-TZVPPall on C and H, and the energies' basis on other atoms.", "energies": "Single points on those structures, each with a search for lower electronic states, in x2c-TZVPPall (quadruple zeta from K on) with added diffuse functions, and with no counterpoise correction. Open shells are unrestricted, and so is a singlet where that lowers it. Each species has the spin that is lowest in ωB97M-V, which is the main method. ωB97M(2) is a double hybrid.", "CCSD(T)": "On restricted Hartree–Fock orbitals, in x2c-TZVPPall, plus MP2's change on going to x2c-QZVPPall with added diffuse functions. Hf to Hg instead have cc-pwCVTZ-PP and cc-pwCVQZ-PP, with core potentials. The valence is correlated, with any shells just under it, and the rest is frozen. It isn't extrapolated to a complete basis.", "thermal_terms": "An ideal gas at 1 bar, of rigid rotors with PBE0-D3(BJ)'s unscaled harmonic vibrations. The entropy of modes under about 100 cm⁻¹ is damped by Grimme's formula. Only one conformer counts, so entropies and free energies of floppy molecules are rough. All the methods share these terms, and the spin–orbit shift.", "charges_and_bond_orders": "Intrinsic charges and spin populations come from the DFT code's own form of intrinsic atomic orbitals, and bond orders are Wiberg–Mayer indices in similar orbitals.", "spin_orbit_coupling": "Only degenerate radicals' first-order lowering is counted, from their PBE0 orbitals, or for a free atom from the DFT code's built-in PBE atom."}, "check_against_measurements": "This kind of step is unchecked, as the check had no such case. On 16 measured enthalpies of reductive elimination (of H2, CH4, SiH4 or a halogen, mostly from groups 13 and 14), ωB97M-V is off by a mean of 11 kJ/mol (3.7%), and passes the marks that were set beforehand.", "check_of_the_search": "Of 139 random reactions that were searched again, with 2.5 times the effort and other random starts, 0 of 263 species and 2 of 32 saddles came out over 4 kJ/mol lower. The largest fall in a barrier was 41 kJ/mol (13%). The reaction enthalpies moved by a mean of 0.1 kJ/mol (0.04%). That leaves out 1 whose repeat hadn't ended.", "products_less_reactants": {"enthalpy_at_298_K_kJ_per_mol": {"ωB97M-V": 128.2, "PBE0-D3(BJ)": 157.4, "r²SCAN-D4": 166.5, "ωB97M(2)": 152.5, "CCSD(T)": 137.9}, "agreement": "The 5 values agree on its sign. They span 38 kJ/mol, or 30% of ωB97M-V's.", "its_parts_kJ_per_mol": {"ωB97M-V electronic energy": 144.0, "spin–orbit shift": 0.0, "PBE0-D3(BJ) zero-point energy": -15.8, "heating to 298 K": 0.0}, "PBE0-D3(BJ)_entropy_at_298_K_J_per_mol_K": 175, "ωB97M-V_Gibbs_energy_at_1_bar_kJ_per_mol": {"298 K": 76, "500 K": 38, "700 K": 1}, "D3(BJ)_dispersion's_part_of_PBE0's_value_kJ_per_mol": 15.8}, "barrier": {"path": "One step, in the reactant's spin, in which a hydrogen moves from the ligand's β carbon to the centre, through a four-membered ring. No other mechanism was searched, and one may be faster.", "search": "It's the lowest found in 24 tries with the learned potential OrbMol-v2, refined in PBE0-D3(BJ). Only the potential's own saddle, which lies close by, was followed downhill to both sides.", "check_against_measurements": "This reaction counts as unchecked, as the check had too few cases like it. A check on 9 measured activation energies (of β-hydride elimination from alkyls of B, Al and Ga, and of the decay of SiH4, Si2H6 and GeH4) missed its marks, as only 5 gave a saddle in PBE0. With ωB97M-V added for such saddles, 9 of the same cases give one, and ωB97M-V is off by a mean of 10 kJ/mol (6.3%), and most on Si2H6, whose saddle lies under its products. Its changes between like molecules are 83% off, and too few are clear for a verdict.", "from_the_separate_reactants_to_the_saddle_without_tunnelling": {"enthalpy_at_298_K_kJ_per_mol": {"ωB97M-V": 216.2, "PBE0-D3(BJ)": 223.0, "r²SCAN-D4": 213.4, "ωB97M(2)": 206.2, "CCSD(T)": 204.5}, "agreement": "The 5 values agree on its sign. They span 19 kJ/mol, or 9% of ωB97M-V's.", "its_parts_kJ_per_mol": {"ωB97M-V electronic energy": 230.6, "spin–orbit shift": 0.0, "PBE0-D3(BJ) zero-point energy": -11.7, "heating to 298 K": -2.8}, "PBE0-D3(BJ)_entropy_at_298_K_J_per_mol_K": -8, "ωB97M-V_Gibbs_energy_at_1_bar_kJ_per_mol": {"298 K": 219, "500 K": 219, "700 K": 219}, "D3(BJ)_dispersion's_part_of_PBE0's_value_kJ_per_mol": 0.2}, "saddle_in_PBE0-D3(BJ)": {"imaginary_wavenumber_cm⁻¹": 266, "breaking": [{"bond": "C–H", "length_Å": 1.727, "order": 0.25}, {"bond": "Cr–N", "length_Å": 2.239, "order": 0.3}], "forming": [{"bond": "Cr–H", "length_Å": 1.615, "order": 0.51}], "moving_hydrogen's_intrinsic_charge_e": -0.14, "centre's_intrinsic_charge_e": 1.29, "atoms_Å": "Cr 0.000 0.000 0.000; O -0.339 0.919 -1.230; O -0.670 0.161 1.404; C 2.613 0.856 -0.705; N 1.699 0.542 0.359; C 2.342 0.194 1.598; H 3.134 -0.037 -1.079; H 3.373 1.554 -0.339; H 2.071 1.308 -1.535; H 1.607 0.153 2.400; H 3.102 0.945 1.837; H 2.848 -0.781 1.539; C -1.941 -1.211 -2.112; N -1.637 -1.355 -0.706; C -0.724 -2.226 -0.393; H -2.842 -1.794 -2.322; H -1.135 -1.560 -2.770; H -2.150 -0.167 -2.337; H 0.780 -1.384 -0.293; H -0.630 -2.529 0.646; H -0.266 -2.889 -1.135"}}, "rates": {"method": "Transition-state theory for this one path, with no tunnelling or recrossing. It's capped where the step or its reverse would outrun the collisions of hard spheres 5 Å across. It's the forward rate alone, in the high-pressure limit, so a small molecule at a reactor's pressure can be far slower, and a surface far faster. The rates aren't checked against measurements, and an error of 10 kJ/mol changes one 8-fold at 300 °C. The methods share their entropies, whose error can be tenfold too, and isn't in the spread.", "200 °C": {"log10_of_the_rate_per_s": {"ωB97M-V": -11.2, "PBE0-D3(BJ)": -11.9, "r²SCAN-D4": -10.9, "ωB97M(2)": -10.1, "CCSD(T)": -9.9}, "spread_across_methods_in_powers_of_ten": 2.0, "in_ωB97M-V": {"set_by": "the saddle", "ΔH_kJ_per_mol": 216, "log10_of_the_prefactor_of_exp(−ΔH/RT)_per_s": 12.6}}, "300 °C": {"log10_of_the_rate_per_s": {"ωB97M-V": -6.9, "PBE0-D3(BJ)": -7.5, "r²SCAN-D4": -6.7, "ωB97M(2)": -6.0, "CCSD(T)": -5.8}, "spread_across_methods_in_powers_of_ten": 1.7, "in_ωB97M-V": {"set_by": "the saddle", "ΔH_kJ_per_mol": 215, "log10_of_the_prefactor_of_exp(−ΔH/RT)_per_s": 12.7}}, "400 °C": {"log10_of_the_rate_per_s": {"ωB97M-V": -3.9, "PBE0-D3(BJ)": -4.4, "r²SCAN-D4": -3.7, "ωB97M(2)": -3.1, "CCSD(T)": -3.0}, "spread_across_methods_in_powers_of_ten": 1.4, "in_ωB97M-V": {"set_by": "the saddle", "ΔH_kJ_per_mol": 215, "log10_of_the_prefactor_of_exp(−ΔH/RT)_per_s": 12.8}}}, "species": [{"species": "CrO2(NMe2)2", "name": "bis(dimethylamido)dioxochromium", "formula": "C4H12CrN2O2", "spin": "singlet", "starts_relaxed": {"by the learned potential": 32, "by DFT, until clearly higher": 1}, "in_PBE0-D3(BJ)": {"bonds_to_the_centre": [{"ligand": "O", "count": 2, "distances_Å": {"Cr–O": 1.561}, "bond_order": 1.74, "relaxed_force_constant_N_per_m": 810, "ligand's_intrinsic_charge_e": -0.54}, {"ligand": "NMe2", "count": 2, "distances_Å": {"Cr–N": 1.799}, "bond_order": 0.93, "relaxed_force_constant_N_per_m": 384, "ligand's_intrinsic_charge_e": -0.16}], "angles_degrees": {"N–Cr–N": [110], "N–Cr–O": [107], "O–Cr–O": [118]}, "centre's_charge_e": {"intrinsic": 1.39, "Bader": 2.06}, "dipole_moment_D": 4.5, "highest_filled_level_eV": -6.3, "orbital_gap_eV": 4.01, "zero_point_energy_kJ_per_mol": 450.3, "entropy_at_298_K_J_per_mol_K": 448, "strongest_harmonic_infrared_bands_[cm⁻¹,km/mol]": [[632, 137], [1008, 222], [1079, 143], [1116, 127], [2994, 288]], "atoms_Å": "Cr 0.000 0.000 0.000; O -0.515 1.181 -0.881; O -0.416 -0.013 1.504; C 2.527 0.478 -1.217; N 1.798 0.033 -0.058; C 2.614 -0.603 0.943; H 2.930 -0.369 -1.789; H 3.374 1.103 -0.909; H 1.883 1.062 -1.873; H 2.031 -0.798 1.842; H 3.458 0.045 1.205; H 3.026 -1.555 0.581; C -0.805 -1.670 -2.156; N -0.610 -1.523 -0.737; C -0.719 -2.754 0.003; H -1.749 -2.192 -2.353; H 0.002 -2.258 -2.614; H -0.838 -0.695 -2.639; H -0.692 -2.559 1.074; H -1.665 -3.253 -0.239; H 0.095 -3.447 -0.246"}}, {"species": "CrO2H(NMe2)", "name": "(dimethylamido)hydridodioxochromium", "formula": "C2H7CrNO2", "spin": "singlet", "starts_relaxed": {"by the learned potential": 24, "by DFT, until clearly higher": 1}, "in_PBE0-D3(BJ)": {"bonds_to_the_centre": [{"ligand": "O", "count": 2, "distances_Å": {"Cr–O": 1.554}, "bond_order": 1.77, "relaxed_force_constant_N_per_m": 855, "ligand's_intrinsic_charge_e": -0.53}, {"ligand": "H", "count": 1, "distances_Å": {"Cr–H": 1.558}, "bond_order": 0.74, "relaxed_force_constant_N_per_m": 229, "ligand's_intrinsic_charge_e": -0.18}, {"ligand": "NMe2", "count": 1, "distances_Å": {"Cr–N": 1.765}, "bond_order": 1.08, "relaxed_force_constant_N_per_m": 440, "ligand's_intrinsic_charge_e": -0.04}], "angles_degrees": {"H–Cr–N": [101], "H–Cr–O": [103], "N–Cr–O": [115], "O–Cr–O": [117]}, "centre's_charge_e": {"intrinsic": 1.27, "Bader": 1.91}, "dipole_moment_D": 5.27, "highest_filled_level_eV": -8.14, "orbital_gap_eV": 5.26, "zero_point_energy_kJ_per_mol": 255.3, "entropy_at_298_K_J_per_mol_K": 362, "strongest_harmonic_infrared_bands_[cm⁻¹,km/mol]": [[1021, 45], [1110, 128], [1131, 205], [2007, 60], [3024, 66]], "atoms_Å": "Cr 0.000 0.000 0.000; O 0.644 0.923 1.072; O -1.195 -0.885 0.453; H -0.661 1.012 -0.983; C 2.524 -0.370 -1.220; N 1.154 -0.807 -1.064; C 0.848 -2.024 -1.783; H 2.726 -0.159 -2.275; H 3.210 -1.159 -0.894; H 2.708 0.529 -0.638; H -0.182 -2.324 -1.608; H 0.997 -1.866 -2.856; H 1.518 -2.828 -1.462"}}, {"species": "MeN=CH2", "name": "N-methylmethanimine", "formula": "C2H5N", "smiles": "C=NC", "spin": "singlet"}], "run_times": ["search over shapes, conformers and spins, with the learned potential OrbMol-v2, 3 runs (8 to 21 atoms): 23 to 94 s each on 4 vCPUs (AMD EPYC, Intel Xeon).", "PBE0-D3(BJ) relaxations and vibrations, in the DFT code (21 atoms): 281 s on 8 vCPUs (AMD EPYC).", "single points in four functionals, with PBE0's charges and bond orders, in the DFT code, 2 runs (21 atoms): 186 to 433 s each on 8 vCPUs (AMD EPYC).", "PBE0-D3(BJ) relaxations and vibrations, in the DFT code, 2 runs (8 to 13 atoms): 34 to 222 s each on 4 vCPUs (AMD EPYC).", "single points in four functionals, with PBE0's charges and bond orders, in the DFT code, 2 runs (8 to 13 atoms): 23 to 178 s each on 4 vCPUs (AMD EPYC).", "CCSD(T) in a triple-zeta basis, and MP2 in a quadruple-zeta one, in the DFT code, 2 runs (21 atoms): 940 to 1,101 s each on 32 vCPUs (AMD EPYC).", "CCSD(T) in a triple-zeta basis, and MP2 in a quadruple-zeta one, in the DFT code (13 atoms): 168 s on 16 vCPUs (AMD EPYC).", "CCSD(T) in a triple-zeta basis, and MP2 in a quadruple-zeta one, in the DFT code (8 atoms): 6 s on 8 vCPUs (AMD EPYC).", "search for the saddle point, with the learned potential OrbMol-v2 (21 atoms): 289 s on 4 vCPUs (Intel Xeon).", "PBE0-D3(BJ) saddle search and vibrations, in the DFT code (21 atoms): 333 s on 8 vCPUs (AMD EPYC)."]}